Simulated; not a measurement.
{"property": "binding energies and charge levels of a defect pair", "host": "fluorite CaF₂", "formula": "CaF2", "space_group": "Fm-3m", "defect": "a vacancy of Ca next to a vacancy of F", "symbol": "v_Ca–v_F", "method": "The defects' values and the gaps are calculated by DFT, and not measured. The main ones are the hybrid HSE06's, with PBE0's and r²SCAN's beside them where those were obtained. The program is the DFT code, a plane-wave PAW code, at 420 eV, with one mean-value k-point in each supercell. In every functional the cell is held at r²SCAN's lattice, and the host's sites and the distances between them are r²SCAN's. At each charge r²SCAN relaxed many starts in the small cell (sites, bonds made or broken, spins and random moves), and the best of those in the main cell. HSE06 then relaxed the best few at the charges that might be stable, with further starts where a carrier might settle on one atom. PBE0, whose gap is wider, relaxed HSE06's lowest states again. Charged cells have Kumagai and Oba's correction (Phys. Rev. B 89, 195205), by our own code, with the static permittivity. Band edges are the perfect crystal's in the same functional, a hybrid's from a coarse mesh plus r²SCAN's change to a fine one, and they aren't shifted to the measured gap. As a check of the size, r²SCAN's lowest structures were relaxed again in the large cell. There is no spin–orbit coupling, dispersion term or vibrational energy. Each run's spin is collinear and fixed. Open shells with no net spin were tried only on dangling bonds in a covalent crystal, or where some moments had turned over by themselves. Holes on separate anions were mostly tried only with parallel spins, so their net spin is undecided.", "known_error": "Against 60 measured levels of pairs, most of them in Si and none a deep one in an oxide, this method's HSE06 missed by 0.09 eV on average and by at most 0.42, so close levels or spins may be in the wrong order, and 14 of the 60 came out metastable or at or beyond a band's edge. Against 18 measured binding energies HSE06 missed by 0.21 eV on average and by at most 0.74, nearly always binding too strongly. Other functionals' values weren't checked against measurements. Levels in wide-gap oxides and nitrides are probably less sure, since they move with the share of exact exchange. The large cell moved about 95% of r²SCAN's levels and bindings by 0.09 eV or less, though it tends to move a layered host's further. Searching 61 defects again, with three times the random moves, found a lower state in HSE06 for 5 of them, by 0.2 to 0.5 eV, and at 7 of 183 stable charges.", "definitions": "The two parts are nearest neighbours of their kinds of site, and an interstitial lies beside its partner or on an atom beside it. A binding energy is the separate parts' energy less the pair's, so it's positive where they attract. At a fixed charge the parts share it in the cheapest way that their counted states allow, which may leave a hole (h⁺) or an electron (e⁻) to the crystal. At a given Fermi level each has its own stable charge, and electrons come and go at that level. A neutral defect is the lowest of its neutral state and its charged ones with their carriers given to the crystal, at the band's edge or self-trapped. Each charge has the lowest sites, shape and spin that were found for it, so a level may join states on unlike sites. Levels are thermodynamic. Stable charges, structures and unlabelled values are HSE06's. A level at or just beyond an edge is of a localised state, and may lie inside the real gap, above all where HSE06's is too narrow. Another functional's values are for the same charges, from its own valence band, and may lie outside its own gap. They're left out where no such state was obtained in it, or its lowest isn't counted. A state isn't counted if a carrier has over 30% of its weight spread on the far half of the atoms, so shallow, hydrogen-like levels are missing, and such a donor or acceptor shows as charged across the gap. Nor is one in which the host breaks down at an extreme charge, by joining its anions with more holes than the parts bring or by further atoms leaving their sites, though most that have a milder charge's shape do count, as do most pairs with v_O at +2. Such states weren't searched in full. A state's energy is its cell's less the perfect cell's, with its electrons exchanged at the valence band's top and no reservoir for its atoms. Its nearest atoms are in Å from its middle. An atom's moment is the spin in its share of the cell, which can be a neighbour's dangling bond's. A small v is a vacancy.", "notes_with_values_in_HSE06_unless_they_name_another_method": ["Some of these results are doubtful; see the notes after them."], "band_gap_eV": {"HSE06": 9.45, "PBE0": 10.22, "r2SCAN": 8.03}, "binding_energies": {"at_fixed_charge": [{"reaction": "v_Ca(+1) + v_F(+1) → v_Ca–v_F(+2)", "binding_eV": {"HSE06": -0.01, "r2SCAN": 0.07}}, {"reaction": "v_Ca(0) + v_F(+1) → v_Ca–v_F(+1)", "binding_eV": {"HSE06": 0.61, "PBE0": 0.61, "r2SCAN": 0.68, "r2SCAN_in_the_large_cell": 0.72}}, {"reaction": "v_Ca(-1) + v_F(+1) → v_Ca–v_F(0)", "binding_eV": {"HSE06": 1.0, "PBE0": 1.01, "r2SCAN": 0.94, "r2SCAN_in_the_large_cell": 0.93}}, {"reaction": "v_Ca(-2) + v_F(+1) → v_Ca–v_F(-1)", "binding_eV": {"HSE06": 1.37, "PBE0": 1.37, "r2SCAN": 1.42, "r2SCAN_in_the_large_cell": 1.36}}, {"reaction": "v_Ca(-2) + v_F(0) → v_Ca–v_F(-2)", "binding_eV": {"HSE06": 0.07, "PBE0": 0.07, "r2SCAN": 0.13, "r2SCAN_in_the_large_cell": 0.12}}], "by_fermi_level_in_HSE06": [{"fermi_level": "the host's own trapped hole's", "reaction": "v_Ca(+1) + v_F(+1) → v_Ca–v_F(+2)", "doubt": "Undecided, since in HSE06 it would move by -0.4 eV with the rearranged states that aren't counted.", "binding_eV": {"HSE06": -0.01}}, {"fermi_level": "mid-gap", "reaction": "v_Ca(-2) + v_F(+1) → v_Ca–v_F(-1)", "binding_eV": {"HSE06": 1.37}}, {"fermi_level": "the conduction band's bottom", "reaction": "v_Ca(-2) + v_F(-1) → v_Ca–v_F(-2) + e⁻", "binding_eV": {"HSE06": -0.83}}], "between_neutral_defects_in_HSE06": {"binding_eV": {"HSE06": 7.02}, "with_their_carriers_in_the_crystal": []}, "further_apart_in_r2SCAN": {"charge": -1, "about": "Some pairings beyond nearest neighbours, on the nearest pair's kinds of site, each relaxed once at its spin, with no search. A negative energy means that it's bound more strongly.", "pairings": [{"sites_apart_Å": 4.51, "energy_above_the_nearest_pair_eV": {"r2SCAN": 0.32}}, {"sites_apart_Å": 4.51, "energy_above_the_nearest_pair_eV": {"r2SCAN": 0.37}}]}}, "stable_charges_in_HSE06": [2, 1, 0, -1, -2], "charge_transition_levels": [{"transition": "(+2/+1)", "above_valence_band_eV": {"HSE06": 0.49, "r2SCAN": -0.48}, "below_conduction_band_in_HSE06_eV": 8.96}, {"transition": "(+1/0)", "above_valence_band_eV": {"HSE06": 1.25, "PBE0": 1.64, "r2SCAN": 0.17, "r2SCAN_in_the_large_cell": 0.16}, "below_conduction_band_in_HSE06_eV": 8.2}, {"transition": "(0/-1)", "above_valence_band_eV": {"HSE06": 1.48, "PBE0": 1.87, "r2SCAN": 0.53, "r2SCAN_in_the_large_cell": 0.56}, "below_conduction_band_in_HSE06_eV": 7.97}, {"transition": "(-1/-2)", "above_valence_band_eV": {"HSE06": 8.96, "PBE0": 9.36, "r2SCAN": 7.75, "r2SCAN_in_the_large_cell": 7.69}, "below_conduction_band_in_HSE06_eV": 0.49}], "parts_alone": {"v_Ca": {"stable_charges_in_HSE06": [1, 0, -1, -2], "charge_transition_levels": [{"transition": "(+1/0)", "above_valence_band_eV": {"HSE06": 1.12, "r2SCAN": 0.13}, "below_conduction_band_in_HSE06_eV": 8.33}, {"transition": "(0/-1)", "above_valence_band_eV": {"HSE06": 1.64, "PBE0": 2.04, "r2SCAN": 0.42, "r2SCAN_in_the_large_cell": 0.37}, "below_conduction_band_in_HSE06_eV": 7.81}, {"transition": "(-1/-2)", "above_valence_band_eV": {"HSE06": 1.84, "PBE0": 2.23, "r2SCAN": 1.0, "r2SCAN_in_the_large_cell": 0.99}, "below_conduction_band_in_HSE06_eV": 7.61}]}, "v_F": {"stable_charges_in_HSE06": [1, 0, -1], "charge_transition_levels": [{"transition": "(+1/0)", "above_valence_band_eV": {"HSE06": 7.66, "PBE0": 8.06, "r2SCAN": 6.46, "r2SCAN_in_the_large_cell": 6.45}, "below_conduction_band_in_HSE06_eV": 1.79}, {"transition": "(0/-1)", "above_valence_band_eV": {"HSE06": 8.55, "PBE0": 8.96, "r2SCAN": 7.5, "r2SCAN_in_the_large_cell": 7.5}, "below_conduction_band_in_HSE06_eV": 0.9}]}}, "states": [{"method": "HSE06", "charge": 2, "stable_for_fermi_levels_eV": [0.0, 0.49], "net_spin_μB": 1, "structure": "One F lies between the sites, with 1 F at 1.41 Å. One F lies between the sites, with 1 F at 1.41 Å and 1 Ca at 2.44 Å. A 4-fold site of F is empty, 1.41 Å from the F and 1.76 Å from the F. A 4-fold site of F is empty, 3.51 Å from the F and 3.82 Å from the F. A 4-fold site of F is empty, 2.06 Å from the F and 1.10 Å from the F. An 8-fold site of Ca is empty, 1.27 Å from the F and 1.82 Å from the F. Those two atoms are 1.41 Å apart. Its largest moments, in μB, are 0.52 on F and 0.47 on F.", "energy_eV": {"HSE06": 2635.798}, "of_which_Kumagai_Oba_correction_eV": 0.348, "nearest_atoms": ["F 0.63 -0.20 0.57", "F -0.13 0.98 0.38", "F 1.35 -1.42 -1.93", "F 1.74 -1.97 0.93", "F 1.57 0.52 -1.83", "Ca 0.24 2.37 2.34", "F -3.60 -1.89 -1.92", "F -3.60 0.78 0.74", "F -1.15 -1.88 -4.41", "Ca 0.25 -3.33 -3.42", "F 4.06 0.82 0.81", "F -1.14 -4.39 -1.94", "F -1.15 3.32 0.79", "Ca -2.56 -0.68 2.19", "F 1.61 0.85 3.29", "F -1.15 0.84 3.29", "F 1.62 3.33 0.81", "Ca -2.58 2.22 -0.73", "Ca 3.07 2.26 -0.63", "Ca -2.58 -3.34 -0.44", "F -1.30 -1.99 0.83", "Ca -2.60 -0.40 -3.38", "Ca 3.04 -0.65 2.25", "F -1.31 0.87 -2.06"], "next_state_found": {"method": "HSE06", "higher_by_eV": {"HSE06": 0.23}, "net_spin_μB": 3, "structure": "A 4-fold site of F is empty. An 8-fold site of Ca is empty. The two empty sites are 2.35 Å apart. Its largest moments, in μB, are 0.62 on F, 0.62 on F, 0.60 on F, 0.39 on F, 0.37 on F and 0.36 on F."}}, {"method": "HSE06", "charge": 1, "stable_for_fermi_levels_eV": [0.49, 1.25], "net_spin_μB": 0, "structure": "One F lies between the sites, with 1 F at 1.41 Å. One F lies between the sites, with 1 F at 1.41 Å and 1 Ca at 2.45 Å. A 4-fold site of F is empty, 1.39 Å from the F and 1.74 Å from the F. A 4-fold site of F is empty, 3.45 Å from the F and 3.83 Å from the F. A 4-fold site of F is empty, 2.09 Å from the F and 1.19 Å from the F. An 8-fold site of Ca is empty, 1.17 Å from the F and 1.82 Å from the F. Those two atoms are 1.41 Å apart.", "energy_eV": {"HSE06": 2636.293}, "of_which_Kumagai_Oba_correction_eV": -0.039, "nearest_atoms": ["F 0.65 -0.18 0.47", "F -0.10 1.02 0.33", "F 1.71 -1.97 0.97", "F -3.59 0.76 0.77", "F -1.16 -4.35 -1.89", "Ca 0.23 2.35 2.36", "F -1.17 -1.91 -4.35", "F -3.62 -1.89 -1.88", "F 4.04 0.84 0.85", "F -1.15 0.81 3.31", "F 1.57 -2.03 -2.01", "Ca 0.32 -3.33 -3.32", "F 1.59 0.83 3.31", "Ca -2.58 -0.70 2.22", "F -1.16 3.31 0.82", "Ca -2.59 2.21 -0.70", "Ca 3.00 2.25 -0.66", "F -1.31 -2.00 0.86", "Ca -2.60 -3.35 -0.41", "F 1.60 3.33 0.85", "Ca 3.02 -0.67 2.26", "Ca -2.60 -0.42 -3.36", "F -1.33 0.85 -2.02", "F 1.69 0.97 -1.94"], "next_state_found": {"method": "HSE06", "higher_by_eV": {"HSE06": 0.29}, "net_spin_μB": 0, "structure": "One F lies between the sites, with 1 F at 1.45 Å and 1 Ca at 2.78 Å. One F lies between the sites, with 1 F at 1.45 Å and 2 Ca at 2.66 to 2.67 Å. A 4-fold site of F is empty, 1.24 Å from the F and 1.22 Å from the F. A 4-fold site of F is empty, 2.50 Å from the F and 2.08 Å from the F. A 4-fold site of F is empty, 2.51 Å from the F and 2.10 Å from the F. An 8-fold site of Ca is empty, 1.28 Å from the F and 1.86 Å from the F. Those two atoms are 1.45 Å apart."}}, {"method": "HSE06", "charge": 0, "stable_for_fermi_levels_eV": [1.25, 1.48], "net_spin_μB": 1, "structure": "A 4-fold site of F is empty. An 8-fold site of Ca is empty. The two empty sites are 2.35 Å apart. Its largest moments, in μB, are 0.54 on F and 0.45 on F.", "energy_eV": {"HSE06": 2637.546}, "of_which_Kumagai_Oba_correction_eV": 0, "nearest_atoms": ["F 1.98 1.53 1.95", "F 2.02 -0.42 2.05", "F -0.67 -3.11 -0.67", "F -0.69 -0.68 -3.14", "F -3.14 -0.68 -0.68", "Ca 0.80 -2.10 -2.11", "Ca -2.12 -2.10 0.81", "Ca -2.11 0.82 -2.11", "F -0.81 2.06 -0.81", "F 2.07 -0.81 -0.81", "F -0.82 -0.84 2.09", "F -0.81 2.17 2.18", "F 2.19 2.21 -0.81"], "next_state_found": {"method": "HSE06", "higher_by_eV": {"HSE06": 0.1}, "net_spin_μB": 1, "structure": "A 4-fold site of F is empty. An 8-fold site of Ca is empty. The two empty sites are 2.35 Å apart. Its largest moments, in μB, are 0.60 on F and 0.39 on F."}}, {"method": "HSE06", "charge": -1, "stable_for_fermi_levels_eV": [1.48, 8.96], "net_spin_μB": 0, "structure": "A 4-fold site of F is empty. An 8-fold site of Ca is empty. The two empty sites are 2.35 Å apart.", "energy_eV": {"HSE06": 2639.026}, "of_which_Kumagai_Oba_correction_eV": 0.468, "nearest_atoms": ["F -0.68 -3.11 -0.68", "F -0.68 -0.68 -3.11", "F -3.13 -0.67 -0.67", "Ca -2.11 -2.09 0.82", "Ca -2.10 0.82 -2.09", "Ca 0.83 -2.10 -2.10", "F 2.06 -0.80 -0.80", "F -0.81 -0.80 2.07", "F -0.81 2.07 -0.80", "F -0.81 2.18 2.17", "F 2.18 -0.81 2.20", "F 2.18 2.20 -0.81", "F 2.20 2.17 2.17"]}, {"method": "HSE06", "charge": -2, "stable_for_fermi_levels_eV": [8.96, 9.45], "net_spin_μB": 1, "structure": "A 4-fold site of F is empty. An 8-fold site of Ca is empty. The two empty sites are 2.35 Å apart. Its largest moments, in μB, are 0.20 on Ca, 0.20 on Ca and 0.19 on Ca.", "energy_eV": {"HSE06": 2647.985}, "of_which_Kumagai_Oba_correction_eV": 1.395, "nearest_atoms": ["Ca -2.01 0.69 -2.00", "Ca -2.01 -2.00 0.69", "Ca 0.70 -2.01 -2.01", "F 2.18 2.17 2.17", "F -0.83 2.17 -0.82", "F -0.83 -0.82 2.17", "F 2.18 2.17 -0.82", "F 2.18 -0.83 2.18", "F -0.82 2.18 2.18", "F 2.18 -0.83 -0.83", "F -0.66 -0.66 -3.42", "F -0.66 -3.42 -0.66", "F -3.44 -0.66 -0.66"]}, {"method": "HSE06", "charge": -3, "stable_for_fermi_levels_eV": null, "net_spin_μB": 0, "structure": "One F lies between the sites, with 5 Ca at 2.34 to 2.93 Å and 7 F at 2.44 to 2.81 Å. A 4-fold site of F is empty, 4.17 Å from the F. A 4-fold site of F is empty, 1.96 Å from the F. An 8-fold site of Ca is empty, 5.78 Å from the F.", "energy_eV": {"HSE06": 2657.901}, "of_which_Kumagai_Oba_correction_eV": 2.524}], "search": {"charges_tried": [-3, -2, -1, 0, 1, 2, 3], "r2SCAN_relaxations_in_the_small_cell": 317, "r2SCAN_relaxations_in_the_main_cell": 49, "HSE06_relaxations": 40}, "host_crystal": {"lattice": "relaxed in r²SCAN", "primitive_cell_Å": ["2.7193 -2.7193 0.0000", "-2.7193 0.0000 -2.7193", "2.7193 2.7193 0.0000"], "atoms_Å": ["Ca 0.0000 0.0000 0.0000", "F 1.3596 -1.3596 -1.3596", "F 1.3596 1.3596 -1.3596"], "static_permittivity_in_r2SCAN_xx_yy_zz": [7.2, 7.2, 7.2], "supercells": {"small": {"atoms": 72, "nearest_image_Å": 10.2}, "main": {"atoms": 120, "nearest_image_Å": 12.8, "matrix": [[-4, -3, -1], [-2, 2, 1], [-2, -3, -4]], "k_point": [0.23, -0.23, 0.25]}, "large": {"atoms": 240, "nearest_image_Å": 16.3}}}, "notes_on_the_results": {"notes_with_values_in_HSE06_unless_they_name_another_method": ["v_Ca–v_F(+2) has more of the host's atoms off their sites than at -1, so its further carriers may be held by the rearranged host as much as by the defect.", "v_Ca–v_F(+2) wasn't searched in full, and its shape wasn't carried to further charges.", "v_Ca–v_F(+1) has more of the host's atoms off their sites than at -1, so its further carriers may be held by the rearranged host as much as by the defect.", "v_Ca(+1) has more of the host's atoms off their sites than at -2, so its further carriers may be held by the rearranged host as much as by the defect.", "v_Ca(+1) wasn't searched in full, and its shape wasn't carried to further charges or to pairs, so a pair's binding against it may be too weak.", "v_Ca(0) has more of the host's atoms off their sites than at -2, so its further carriers may be held by the rearranged host as much as by the defect.", "v_Ca(+2) has a state in which atoms of the host have joined or left their sites to take the further holes, which isn't counted. It would lie under the less positive charges for a Fermi level below 0.76 eV.", "In HSE06 the host traps a hole by itself, 0.40 eV from the band's edge, so a further one that a defect holds no more than 0.05 eV deeper isn't counted."]}, "run_times": ["search of many r²SCAN relaxations, four at a time, in the small cell, 12 runs (70 to 71 atoms): 608 to 2,065 s each on 16 vCPUs (AMD EPYC).", "r²SCAN relaxation, in the main cell, 52 runs: 31 to 251 s each on 8 vCPUs (AMD EPYC, Intel Xeon).", "HSE06 band edges, in the primitive cell (3 atoms): 7 s on 32 vCPUs (AMD EPYC).", "r²SCAN band edges, in the primitive cell, 2 runs (3 atoms): 5 to 17 s each on 32 vCPUs (AMD EPYC).", "HSE06 relaxation, in the main cell, 41 runs: 5 to 25 s each on one H100.", "r²SCAN relaxation, in the large cell, 6 runs: 4 to 8 s each on one H100.", "PBE0 relaxation, in the main cell, 6 runs: 5 to 7 s each on one H100.", "PBE0 band edges, in the primitive cell (3 atoms): 6 s on 32 vCPUs (AMD EPYC)."]}